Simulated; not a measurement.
{"formula": "KNa6Au4", "space_group": "P-6m2", "property": "electric field gradients and quadrupole couplings", "method": {"name": "r²SCAN", "program": "dft", "known_error": "These runs use's own PAW data, which differ from the ground state's."}, "notes": ["The gradients are for atoms at rest. Vzz is the tensor's principal value of largest size. A coupling is the size of eQVzz/h, for the isotope's tabulated quadrupole moment Q (Stone, IAEA, INDC(NDS)-0833, 2021). A site's number counts its element's sites in the structure's order.", "Spin–orbit coupling is left out, which can move the gradients at and beside Au. In our tests it moved some heavy elements' by next to nothing, and Bi's in Bi₂Se₃ by over half."], "caution": "Some of these results are doubtful; see the notes after them.", "structure": {"cell": {"a": 8.371, "c": 4.789}, "sites": [["K", "1a", 0, 0, 0], ["Na", "3j", 0.5337, 0.4663, 0], ["Na", "3k", 0.197, 0.803, 0.5], ["Au", "1c", "1/3", "2/3", 0], ["Au", "3k", 0.781, 0.219, 0.5]], "relaxed_in": "r²SCAN", "starting_structure": "a calculated one from the Alexandria database"}, "values": {"sites": {"K": {"Vzz_1e21_V_per_m2": null}, "Na1": {"Vzz_1e21_V_per_m2": -0.71, "asymmetry": 0.88, "isotope": "23Na", "quadrupole_coupling_size_MHz": 1.78, "highest_NQR_line_MHz": 0.995}, "Na2": {"Vzz_1e21_V_per_m2": 0.54, "asymmetry": 0.89, "isotope": "23Na", "quadrupole_coupling_size_MHz": 1.35, "highest_NQR_line_MHz": 0.76}, "Au1": {"Vzz_1e21_V_per_m2": -11.1, "asymmetry": 0.0, "Vzz_axis": "along c", "isotope": "197Au", "quadrupole_coupling_size_MHz": 147, "highest_NQR_line_MHz": 73.3}, "Au2": {"Vzz_1e21_V_per_m2": -15.3, "asymmetry": 0.55, "Vzz_axis": "at right angles to c", "isotope": "197Au", "quadrupole_coupling_size_MHz": 202, "highest_NQR_line_MHz": 106}}}, "ground_state": {"method": "r²SCAN", "program": "dft", "energy_above_hull_meV_per_atom": 35, "magnetic_order": "none"}, "notes_on_the_results": {"notes": ["In 10²¹ V/m², Vzz comes out as −0.07 (asymmetry 0.00) at K. That isn't given as a value, since it changes much with the k-points.", "At Au2, a coarser mesh of k-points changes the gradient by 5%.", "By Löwdin's projections in the DFT code, Au1's d orbitals hold 9.93 electrons, and dxy + dx²−y² − (dxz + dyz)/2 − dz² is 0.00, with z along the axis of Vzz; Au2's d orbitals hold 9.90 electrons, and dxy + dx²−y² − (dxz + dyz)/2 − dz² is +0.01, with z along the axis of Vzz. These counts move charge from anions to cations, so they compare only between sites with like neighbours, and to about 0.03 electron. A positive imbalance makes Vzz more positive, but uneven p orbitals, which aren't counted, often outweigh it.", "The gradient at Au1 and Au2 is less sure than the known error says. Those of linear gold(I) were 11 to 38% too small, and those of square-planar gold(III) up to 1.9 mm/s off, most of all where the measured one is near zero.", "At Na1 and Na2, a coarser mesh of k-points may change the gradient by up to a quarter, or by 0.04 × 10²¹ V/m² where it is small.", "Where the asymmetry is near 1, Vzz's sign and axis say little."]}, "run_times": {"this_property": ["r²SCAN single point with electric field gradients (11 atoms, 832 k-points): 55 s on 4 vCPUs (Intel Xeon).", "r²SCAN single point with electric field gradients on a coarser k-mesh as a check (11 atoms, 396 k-points): 34 s on 4 vCPUs (Intel Xeon).", "r²SCAN single point (11 atoms, 360 k-points): 46 s on 4 vCPUs (Intel Xeon).", "Together these used 9.0 vCPU-minutes."]}}